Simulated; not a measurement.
{"formula": "TiCu5Zn2", "space_group": "I4/mmm", "property": "relaxed structure and formation energy", "method": {"name": "r²SCAN", "program": "dft", "known_error": "On alloys and other crystals with few anions or none in our tests, it missed measured formation enthalpies by 0.05 eV per atom and volumes by 1.5% on average. Its competing phases and elements may have used any of our builds. Put on one zero, their energies agreed within 0.13 meV per atom in nine of ten, but about one magnetic run in fifty ended in another state."}, "notes": ["A learned potential took the relaxation's first steps, and DFT finished it. No distortion of lower symmetry was looked for, except any that an order of spins or orbitals brings, so the crystal may be unstable against one.", "The hull is built from a list of measured and predicted phases of these elements, in the same method. Most of those were relaxed by a learned potential and then loosely by DFT, which in a few left the potential's cell as it was.", "In our tests the cohesive energies of 22 transition metals missed by 0.4 eV per atom on average, and a compound carries its elements' errors in proportion.", "The states at the Fermi level are averaged over about 0.1 eV.", "A label such as Cu1 counts that element's sites, in the structure's order.", "The formation energy is relative to ω-Ti (lower in r²SCAN than its usual form), fcc Cu and hcp Zn.", "Our list of phases has no other structure of this formula, so none was compared."], "structure": {"cell": {"a": 4.184, "c": 11.481}, "sites": [["Ti", "2a", 0, 0, 0], ["Cu", "2b", 0, 0, 0.5], ["Cu", "8g", 0, 0.5, 0.1272], ["Zn", "4e", 0, 0, 0.2539]], "relaxed_in": "r²SCAN", "before_relaxation": {"source": "a calculated one from the Alexandria database", "space_group": "I4/mmm", "cell": {"a": 4.258, "c": 11.546}, "sites": [["Ti", "2a", 0, 0, 0], ["Cu", "2b", 0, 0, 0.5], ["Cu", "8g", 0, 0.5, 0.1258], ["Zn", "4e", 0, 0, 0.2529]]}}, "values": {"formation_energy_eV_per_atom": -0.075, "energy_above_hull_meV_per_atom": 58, "cohesive_energy_eV_per_atom": 3.46, "band_gap_eV": 0.0, "states_at_fermi_level_per_eV_per_atom": 0.3, "unenhanced_sommerfeld_coefficient_mJ_per_K2_per_mol_of_atoms": 0.71, "density_g_per_cm3": 8.2, "volume_Å3_per_atom": 12.56, "magnetic_order": "none", "dimensions_of_bonding": 3, "is_polar": false, "nearest_neighbours_Å": {"Cu–Zn": 2.5, "Cu–Cu": 2.55, "Ti–Cu": 2.55}, "neighbours": {"Ti": "12 Cu (8 at 2.55 and 4 at 2.96 Å) and 2 Zn at 2.91 Å", "Cu1": "8 Cu at 2.55 Å, 2 Zn at 2.83 Å and 4 Ti at 2.96 Å", "Cu2": "4 Zn (2 at 2.50 and 2 at 2.55 Å), 2 Ti at 2.55 Å and 8 Cu at 2.55 to 2.96 Å", "Zn": "9 Cu (4 at 2.50, 4 at 2.55 and 1 at 2.83 Å), 1 Ti at 2.91 Å and 4 Zn at 2.96 Å"}, "lowest_mixture_of_other_formulas": [{"formula": "Cu3Zn", "space_group": "Pm-3m", "share_of_atoms": 0.5, "formation_energy_eV_per_atom": -0.076, "structure_is_by_analogy": true}, {"formula": "TiCu2Zn", "space_group": "Fm-3m", "share_of_atoms": 0.5, "formation_energy_eV_per_atom": -0.19, "structure_is_from": "the Materials Project"}], "energy_above_that_mixture_meV_per_atom": 58}, "notes_on_the_results": {"notes": ["No lower state came from starting with parallel or opposed spins."]}, "run_times": {"relaxation_and_ground_state": ["The learned potential PET-MAD, first guess at the structure, which DFT may not use (8 atoms): 18 s on 4 vCPUs (AMD EPYC).", "r²SCAN single point, 8 runs: from 8 s (8 atoms, 288 k-points, light settings) to 35 s (16 atoms, 144 k-points, spin-polarised, light settings) on 4 vCPUs (AMD EPYC), summing to 2.2 min.", "r²SCAN single point (16 atoms, 144 k-points, spin-polarised, light settings): 15 s on 16 vCPUs (AMD EPYC).", "r²SCAN relaxation (8 atoms, 400 k-points, 6 steps): 18 s on 4 vCPUs (AMD EPYC).", "r²SCAN single point with band energies (8 atoms, 512 k-points, bands at 187 k-points): 19 s on 4 vCPUs (AMD EPYC).", "Together these used 16 vCPU-minutes."]}}